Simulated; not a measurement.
{"formula": "Sr2PdPtBi4", "space_group": "Amm2", "property": "orbital make-up of the electronic states", "method": {"name": "r²SCAN+rVV10, with Löwdin's projections of the states", "program": "our DFT code", "known_error": "In our tests on 61 crystals, our DFT code and VASP agreed within 0.05 eV on a centre and 1 point on a share nine times in ten, but another choice of orbitals often changes a share by 10 to 60% of itself, and typically moves a centre by 0.1 eV, or by 0.3 for an early metal's d and 0.7 for a metal's p."}, "notes": ["Our DFT code projects the states on free atoms' orbitals, made orthogonal by Löwdin's method, and our own script averages over energy, so counts and shares are approximate.", "A shell's centre is the mean energy of the middle 80% of its filled states, over all its element's atoms, and its marks are the means around their 10% and 90% points. Its count includes its share of the bonds, so a formally empty shell has one too.", "Energies are from the Fermi level, and states are counted down to −12 eV, or −17 for Bi 6s and Bi 6p. A shell may have gaps between its marks, so its centre is a mean and needn't be a level. Weight in a distant band can pull a mark far out, and the centre too.", "Densities of states are of both spins, and are converged to about 5%, except beside narrow peaks and in dips. Those at the Fermi level are averaged over about 0.1 eV, so beside a steep edge they take in its tail.", "The rest of the states lies in shells that aren't named, such as most elements' outer s, or in no orbital, as between the atoms. Most metals' empty p shells aren't projected on, so their neighbours' counts and shares take in part of that weight.", "The empty d shell of Sr is projected on for the shares, and not for the counts.", "The d shell of Sr is wide enough to take in part of the neighbours' states, so its weight at the Fermi level can be too high.", "These states are calculated without spin–orbit coupling, which would split Bi 6p and Pt 5d."], "structure": {"cell": {"a": 5.174, "b": 4.777, "c": 18.937}, "sites": [["Sr", "2a", 0, 0, 0], ["Sr", "2b", 0.5, 0, 0.2144], ["Pd", "2a", 0, 0, 0.7911], ["Pt", "2b", 0.5, 0, 0.4237], ["Bi", "2a", 0, 0, 0.3628], ["Bi", "2a", 0, 0, 0.6496], ["Bi", "2b", 0.5, 0, 0.5656], ["Bi", "2b", 0.5, 0, 0.8518]], "relaxed_in": "r²SCAN+rVV10", "starting_structure": "a calculated one from the Open Quantum Materials Database"}, "values": {"filled_shells": {"Pd 4d": {"electrons_per_atom": 9.4, "centre_eV": -3.28, "lower_mark_eV": -4.5, "upper_mark_eV": -1.8}, "Pt 5d": {"electrons_per_atom": 9.1, "centre_eV": -3.4, "lower_mark_eV": -4.7, "upper_mark_eV": -1.7}, "Bi 6s": {"electrons_per_atom": 1.8, "centre_eV": -11.27, "lower_mark_eV": -12.6, "upper_mark_eV": -5.8}, "Bi 6p": {"electrons_per_atom": 3.7, "centre_eV": -3.03, "lower_mark_eV": -5.6, "upper_mark_eV": -0.7}}, "states_at_the_fermi_level_per_eV_per_atom": 0.35, "mean_states_per_eV_per_atom_in_ranges_from_the_fermi_level": {"−1.5 to 0 eV": 0.49, "−0.3 to 0 eV": 0.36, "0 to 0.3 eV": 0.37, "0 to 1.5 eV": 0.41}, "shares_at_the_fermi_level_percent": {"Bi 6p": 54, "Sr 4d": 16, "Pt 5d": 10, "Pd 4d": 8, "Bi 6s": 5, "the rest": 8}, "states_at_the_fermi_level_per_eV_per_atom_of_its_element": {"Sr 4d": 0.22, "Pd 4d": 0.23, "Pt 5d": 0.26, "Bi 6s": 0.035, "Bi 6p": 0.37}}, "ground_state": {"method": "r²SCAN+rVV10", "program": "our DFT code", "energy_above_hull_meV_per_atom": 57, "magnetic_order": "none"}, "notes_on_the_results": {"notes": ["Within 1.5 eV of the Fermi level the density of states, per eV and atom and averaged over about 0.1 eV, is highest (0.69) at −1.30 eV. Within 1.5 eV of the Fermi level it is lowest (0.33) at −0.60 eV."]}, "run_times": {"this_property": ["Our DFT code, r²SCAN+rVV10 single point with density of states, 2 runs (8 atoms, 448 k-points, 2,548-point k-mesh for the density of states): 83 to 85 s each on 16 vCPUs (AMD EPYC).", "Of these, the runs added for the analysis of the shells (methods run: r²SCAN+rVV10) used 23 vCPU-minutes.", "Of these, the runs added for the analysis of the Fermi level (methods run: r²SCAN+rVV10) used 22 vCPU-minutes.", "A calculation may also rest on runs that weren't added for it."]}}